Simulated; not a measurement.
{"formula": "ZnFe2(AsO4)2(OH)2", "space_group": "P2_1/c", "property": "surface energy and band edges", "of": {"face": "(0 1 0)", "termination": "O, with FeAsO3H at 1.41 Å beneath it as cut"}, "method": {"name": "r²SCAN+U (U = 2.5 eV on Fe) on a slab, with HSE06 for the band edges that are marked so", "program": "dft", "known_error": "Magnets with a gap are untested, and on ten faces of other crystals ionisation energies were on average 0.8 eV too low in r²SCAN and 0.4 eV off in HSE06, and up to 1.7 and 1.1 too low. No slab in those tests had a U."}, "notes": ["The slab was started in the crystal's magnetic order, and no other was tried at the face.", "The band edges are the crystal's own, and leave out the face's states in the gap.", "The moments are sizes, for each element's outermost atoms, however deep those lie. Each is within a sphere whose radius is about 0.4 of its atom's shortest bond, so a change in that bond at the face changes the value by that alone.", "The cut isn't flat, but goes round some atoms.", "The cut breaks 8.1 Fe–O (2.02 to 2.06 Å) and 4.1 Zn–O (2.13 Å) bonds per nm², for the two new faces together.", "With a U, the d or f electrons at a face may have several states, and no other was sought.", "The slab is bare and stoichiometric. A learned potential (PET-OMat) chose its cut and starting positions, from which r²SCAN+U relaxed it, with its middle held. A reconstruction may have been missed.", "The remaining notes are on the crystal's structure and ground state.", "In our tests on oxides, the gap in r²SCAN with a U missed measured ones by 0.5 eV on average, and was about as often too wide as too narrow.", "r²SCAN+U can choose the wrong magnetic order, or give one to a crystal that really has none."], "caution": "Some of these results are doubtful; see the notes after them.", "structure": {"cell": {"a": 6.67, "b": 7.648, "c": 9.798, "beta": 131.22}, "sites": [["Zn", "2a", 0, 0, 0], ["Fe", "4e", 0.4664, 0.1351, 0.738], ["H", "4e", 0.3834, 0.1227, 0.0417], ["As", "4e", 0.1064, 0.6244, 0.8652], ["O", "4e", 0.2062, 0.6158, 0.7453], ["O", "4e", 0.2123, 0.0561, 0.4925], ["O", "4e", 0.2293, 0.1346, 0.7893], ["O", "4e", 0.2236, 0.6911, 0.4917], ["O", "4e", 0.3868, 0.1167, 0.1431]], "relaxed_in": "r²SCAN+U (U = 2.5 eV on Fe)", "starting_structure": "a measured one from the Crystallography Open Database", "slab": {"atoms": 204, "thickness_A": 22.9, "surface_cell": {"a": 9.8, "b": 10.08, "gamma": 95.7}}}, "values": {"surface_energy_J_per_m2": 0.92, "ionisation_energy_eV": 8.37, "electron_affinity_eV": 5.4, "ionisation_energy_hse06_eV": 9.26, "electron_affinity_hse06_eV": 5.11, "gap_at_face_eV": 2.02, "filled_surface_states_above_valence_top_eV": 0.44, "empty_surface_states_below_conduction_bottom_eV": 0.5, "tensile_surface_stress_averaged_over_directions_N_per_m": 1.1, "outer_atoms_move_out_from_slab_middle_A": {"O": 0.01}, "moment_within_spheres_of_topmost_atoms_μB": {"Fe": 3.76}, "their_moment_within_spheres_in_the_crystal_μB": {"Fe": 3.96}}, "ground_state": {"method": "r²SCAN+U", "program": "dft", "energy_above_hull_meV_per_atom": 0, "magnetic_order": "antiferromagnetic"}, "notes_on_the_results": {"notes": ["Relaxing moves H atoms by up to 1.9 Å, so the values are of a face that has rearranged, and may no longer end as it was cut.", "Another cut of this face gives 1.12 J/m²."]}, "run_times": {"this_property": ["The learned potential PET-OMat, first guess at the structure, which DFT may not use (68 atoms): 12 s on 4 vCPUs (Intel Xeon).", "The learned potential PET-OMat, screening and relaxations of candidate slabs, 6 runs: from 11 s (at most 96 atoms) to 17 min (at most 200 atoms, 6 faces) on 16 vCPUs, summing to 35 min.", "r²SCAN+U relaxation in a fixed cell, 10 runs (spin-polarised, cell with vacuum): from 3.5 min (136 atoms, 6 k-points, 6 steps) to 19 min (204 atoms, 4 k-points, 14 steps) on 16 vCPUs (Intel Xeon), summing to 1.7 h.", "r²SCAN+U single point, 18 runs (spin-polarised): from 34 s (136 atoms, 1 k-point, cell with vacuum) to 6.4 min (204 atoms, 4 k-points, cell with vacuum) on 16 vCPUs (Intel Xeon), summing to 54 min.", "r²SCAN+U single point with band energies, 6 runs (spin-polarised): from 18 s (68 atoms, 12 k-points, bands at 1 k-point) to 24 min (204 atoms, 6 k-points, bands at 14 k-points, cell with vacuum) on 16 vCPUs (Intel Xeon), summing to 1.8 h.", "HSE06 single point with band energies (68 atoms, 8 k-points, bands at 1 k-point, spin-polarised): 77 s on 32 vCPUs (Intel Xeon).", "HSE06 single point, 5 runs (136 atoms, spin-polarised, cell with vacuum): from 3.9 min (1 k-point) to 31 min (4 k-points) on 16 vCPUs (Intel Xeon), summing to 61 min.", "Together these used 98 vCPU-hours.", "These runs were for 5 cuts of its faces together."]}}